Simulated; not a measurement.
{"formula": "NaInNpBr6", "space_group": "P-31c", "property": "electric field gradients and quadrupole couplings", "method": {"name": "r²SCAN+U (U = 1 eV on Np)", "program": "dft", "known_error": "In our tests on 74 crystals, none a known magnet or with a U, 83 quadrupole couplings lay typically 10% from the measured ones, but small ones can be far off, and in four salts with nearly degenerate d orbitals Fe's Mössbauer splittings were mostly 1.6 to 3 times too large."}, "notes": ["The gradients are for atoms at rest. Vzz is the tensor's principal value of largest size. A coupling is the size of eQVzz/h, for the isotope's tabulated quadrupole moment Q (Stone, IAEA, INDC(NDS)-0833, 2021).", "Spin–orbit coupling is left out, which can move the gradients at and beside In and Np. In our tests it moved some heavy elements' by next to nothing, and Bi's in Bi₂Se₃ by over half.", "The gradients are those of the magnetic state, whose order, uneven filling of the orbitals or slight distortion can give a site a gradient or an asymmetry that the structure's symmetry forbids. Where it makes a site's atoms differ, the largest is given. An NQR line leaves out the hyperfine field of that order, which would split it.", "The remaining notes are on the crystal's structure and ground state.", "The ground state's moments on neptunium are the spins alone, without the orbital moments that spin–orbit coupling brings. The real moments on neptunium, and their order, may be quite different, or they may vanish.", "r²SCAN+U can choose the wrong magnetic order, or give one to a crystal that really has none."], "caution": "The crystal's structure or ground state is in some doubt; see the notes after the results.", "values": {"sites": {"Na": {"Vzz_1e21_V_per_m2": 0.109, "asymmetry": 0.0, "isotope": "23Na", "quadrupole_coupling_size_MHz": 0.273, "highest_NQR_line_MHz": 0.137}, "In": {"Vzz_1e21_V_per_m2": -0.154, "asymmetry": 0.0, "isotope": "115In", "quadrupole_coupling_size_MHz": 2.87, "highest_NQR_line_MHz": 0.478}, "Np": {"Vzz_1e21_V_per_m2": null}, "Br": {"Vzz_1e21_V_per_m2": 12.2, "asymmetry": 0.63, "Vzz_axis": "towards a neighbouring Np", "isotope": "79Br", "quadrupole_coupling_size_MHz": 91.1, "highest_NQR_line_MHz": 48.5}}}, "structure": {"cell": {"a": 7.438, "c": 13.799}, "sites": [["Na", "2c", "1/3", "2/3", 0.25], ["In", "2b", 0, 0, 0], ["Np", "2d", "2/3", "1/3", 0.25], ["Br", "12i", 0.0191, 0.3707, 0.6337]], "relaxed_in": "r²SCAN+U (U = 1 eV on Np)", "starting_structure": "a calculated one from the Alexandria database"}, "ground_state": {"method": "r²SCAN+U", "program": "dft", "energy_above_hull_meV_per_atom": 109, "magnetic_order": "antiferromagnetic", "kind_of_order_is_decided_in_this_method": false}, "notes_on_the_results": {"notes": ["In 10²¹ V/m², Vzz comes out as −0.15 (asymmetry 0.00) at Np. That isn't given as a value, since the f shell may be partly filled, and this calculation can't be relied on for which of its orbitals are filled.", "By Löwdin's projections, Br's p orbital along the axis of Vzz holds 1.68 electrons, and the two across it 1.84 each on average. These counts move charge from anions to cations, so they compare only between sites with like neighbours, and to about 0.03 electron. In our tests an imbalance of under 0.2 electron followed the gradient poorly.", "The remaining notes are on the crystal's structure and ground state.", "The magnetic order is undecided, since the lowest states are too close to rank with confidence. The spins lie 7.4 Å or more apart and hardly couple, so they would be paramagnetic at all but the lowest temperatures.", "The gap depends on the order: in r²SCAN+U and on the same k-points, another state, with a net moment of 3.0 μB per formula unit, has a gap that is 0.08 eV narrower.", "The electrons with a U may settle in several states, and this is the lowest that a search found in this cell."]}, "run_times": {"this_property": ["r²SCAN+U single point with electric field gradients (18 atoms, 75 k-points, spin-polarised): 1.8 min on 16 vCPUs (Intel Xeon).", "r²SCAN+U single point (18 atoms, 75 k-points, spin-polarised): 72 s on 16 vCPUs (Intel Xeon).", "Together these used 47 vCPU-minutes."]}}